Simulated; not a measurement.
{"formula": "Sr2Rh4SnSb3", "space_group": "P-4m2", "property": "phonon-limited electrical resistivity", "method": {"name": "An attempt at harmonic phonons and their coupling to the electrons by linear response in r²SCAN, without spin–orbit coupling, and then at the Boltzmann equation, whose result our own script scales to the converged plasma energy", "program": "dft", "known_error": "In our tests it gave 0.35 to 1.6 times the measured resistivities of 37 compounds, and typically 0.85 times."}, "caution": "Some of these results are doubtful; see the notes after them.", "structure": {"cell": {"a": 4.529, "c": 10.736}, "sites": [["Sr", "2g", 0, 0.5, 0.2484], ["Rh", "1a", 0, 0, 0], ["Rh", "1b", 0.5, 0.5, 0], ["Rh", "2g", 0, 0.5, 0.6282], ["Sn", "1c", 0.5, 0.5, 0.5], ["Sb", "1d", 0, 0, 0.5], ["Sb", "2g", 0, 0.5, 0.8722]], "relaxed_in": "r²SCAN", "starting_structure": "a calculated one from the Alexandria database"}, "values": {"resistivity_300K_microohm_cm": null}, "ground_state": {"method": "r²SCAN", "program": "dft", "energy_above_hull_meV_per_atom": 0, "magnetic_order": "ferromagnetic", "kind_of_order_is_decided_in_this_method": false}, "notes_on_the_results": {"notes": ["No value is given. The ground state has moments, which a run in PBEsol didn't keep, and this calculation is of the crystal without them.", "The run's numbers follow all the same. They may be far off.", "The DFT code relaxed the crystal again in r²SCAN, where its volume is 0.1% smaller. Linear response gave its harmonic phonons and their coupling to the electrons, on a mesh that stands for a supercell 13 Å wide. The electrons' smearing of 0.4 eV, with which the phonons were calculated, can hide a weak charge-density wave. For the sums over the Fermi surface, the phonons and their coupling were interpolated onto a much denser mesh.", "By the Boltzmann equation, phonons give a perfect crystal 47.7 μΩ cm at 300 K, as the inverse of its mean conductivity. It is 41.1 in the plane of a and b, and 70.3 along c.", "Carriers, in r²SCAN: a plasma energy of 3.71 eV, 0.87 states per eV per atom at the Fermi level, and a root mean square speed of 0.36 × 10⁶ m/s. The plasma energy is a root mean square over directions. It is 4.04 in the plane of a and b, and 2.95 along c. The density of states is averaged over much less than 0.1 eV, and a mean over that range differs from it.", "Scattering: λ = 0.69, and λ_tr = 0.68 with each collision counted by how much it turns the current. Half of λ_tr comes from phonons under 9.6 meV. The lifetime, by Drude's formula, is 7.45 fs.", "In μΩ cm, the resistivity is 1207 λ_tr over the square of the plasma energy in eV, times 0.98 for how fully 300 K excites the phonons, and times 0.82 for the rest: the current favours the states that scatter least, and the bands change within kT of the Fermi level. With only the temperature and the phonons' excitation changed, as in Ziman's formula, it rises by 0.347% per K at 300 K, and falls to 9.53 μΩ cm at 77 K, where that formula errs high. Half of the resistivity at 77 K comes from phonons under 8.9 meV.", "The mean free path, weighted by the current, is 4.20 nm. A square wire 8 nm wide along a, the best of three directions at right angles, would have 53.6 μΩ cm, if its walls scatter every electron diffusely. Wires in other directions may differ: in our two tests on cubic metals, they gave up to 7% more in NiAl, and about twice as much in ReO₃.", "By Drude's formula, the resistivity is scaled from the plasma energy on the Fermi surface's mesh to the converged one. The mean free path isn't scaled, and its change with the mesh isn't given. With an eighth of the points on the mesh for the Fermi surface, the resistivity comes out within 1%, and the wire's differs by 1%. The density of states on the mesh for the Fermi surface is 9% above the converged one, so λ is probably about as much too high. The figure that is given for the states at the Fermi level is the converged one, and not the mesh's. There were 2 runs, in which the phonons' mesh, the k-points and the Fermi surface's mesh stood for supercells of the following widths. At 13, 38 and 102 Å, the Fermi surface wasn't well resolved, and λ was 0.71. The run at 13, 38 and 153 Å gave this result. The phonons' own mesh wasn't refined. At q = (0, 0, 0.5), q = (0.5, 0, 0.5) and q = (0.5, 0.5, 0.5) in the reciprocal axes of the cell that is given, where a distortion would double the primitive cell, the phonons are merely interpolated, so an instability there could be missed.", "The Fermi level lies on a narrow peak, where the density of states is 39% above its mean over about 0.2 eV either way. The smeared phonons don't feel that peak, and scattering would wash it out, so λ may be too high. Spin fluctuations are left out, and if they are strong here they would add to the resistivity.", "The remaining notes are on the crystal's structure and ground state.", "The magnetic order is undecided, since the lowest states are too close to rank with confidence. DFT often gives a metal weak moments that the real one lacks, so this one's may not be real."]}, "run_times": {"this_property": ["r²SCAN single point, 2 runs (10 atoms): 10 s (75 k-points) and 34 s (384 k-points) on 4 vCPUs (Intel Xeon).", "r²SCAN relaxation (10 atoms, 192 k-points, 4 steps): 12 s on 16 vCPUs (Intel Xeon).", "r²SCAN DFPT electron–phonon coupling with its ground state, Boltzmann resistivity and Eliashberg equations, 2 runs (10 atoms, 216 k-points, 8-point q-mesh): 49 min (4,096-point fine k- and q-mesh) and 85 min (13,824-point fine k- and q-mesh) on 60 vCPUs (Intel Xeon).", "Together these used 134 vCPU-hours."]}}